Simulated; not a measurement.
{"formula": "Mg2Rh5GaB2", "space_group": "P4/mbm", "property": "optical response and colour of a metal", "method": {"name": "r²SCAN", "program": "dft", "known_error": "In our tests on 21 metals, its reflectance near 633 nm missed the measured one by 4 percentage points in the median, but by 19 to 28 in copper, TiN and AuAl₂, and in an earlier test by 38 in VN."}, "notes": ["The spectrum is that of independent particles, without local fields or spin–orbit coupling. The free electrons' damping isn't calculated, but taken as 0.1 eV. The transitions between bands are smeared by 0.1 eV, and their lifetimes, which would smooth peaks and dips, are left out.", "A reflectance is a flat surface's at normal incidence, and the colour is that of its mirror reflection in daylight. They and ε are means over polarisations. The film is free-standing and has that mean ε, and the sunlight is AM1.5G. The sphere is far smaller than the wavelength, and a value for a range is a mean over photon energy.", "The lowest plasmon is taken as the first energy at which ε₁ rises through zero with an ε₂ under 2, or under 5 if that zero is sharp. The strongest peak of energy loss can lie far higher. Over 8 eV ε₁ often grazes zero, so the plasmon can be many eV wide, and another zero could have counted. Its energy hasn't been tested against measurement."], "structure": {"cell": {"a": 9.333, "c": 2.91}, "sites": [["Mg", "4g", 0.1758, 0.6758, 0], ["Rh", "2c", 0, 0.5, 0.5], ["Rh", "8j", 0.0711, 0.2152, 0.5], ["Ga", "2a", 0, 0, 0], ["B", "4g", 0.3736, 0.8736, 0]], "relaxed_in": "r²SCAN", "starting_structure": "a calculated one from the Materials Cloud three-dimensional crystals database, as copied in the data set Massive Atomic Diversity"}, "values": {"unscreened_plasma_energy_of_free_electrons_eV": 4.14, "least_unscreened_plasma_energy_over_polarisations_eV": 3.32, "polarisation_of_plasmon_and_onset": "along c", "lowest_plasmon_eV": 17.13, "interband_onset_eV": null, "reflectance_percent": {"450 nm": 46, "550 nm": 47, "633 nm": 48, "650 nm": 48}, "permittivity_at_633_nm": {"ε1": 2.1, "ε2": 16}, "interband_ε2": {"0.5 eV": 60, "0.75 eV": 44, "1 eV": 28, "1.25 eV": 17, "1.5 eV": 16, "2 eV": 16, "3 eV": 10, "5 eV": 7.4}, "colour_CIELAB": {"L*": 74, "a*": 0, "b*": 2, "C*": 2}, "sunlight_absorbed_by_an_opaque_piece_percent": 44, "daylight_through_a_10_nm_film_percent": 29, "width_of_hyperbolic_range_eV": 0.0, "absorption_of_a_small_sphere_in_water_um2_per_um3": {"400 to 700 nm": 18, "700 to 1350 nm": 7.3}, "mean_interband_ε2_from_800_to_2500_nm": 31}, "ground_state": {"method": "r²SCAN", "program": "dft", "energy_above_hull_meV_per_atom": 0, "magnetic_order": "none"}, "notes_on_the_results": {"notes": ["The free electrons' plasma energy is 4.14 eV (3.3 across c and 5.4 along c). The plasmon is given for light polarised along c, where the crystal conducts best. That polarisation's ε₁ first rises through zero at 2.09 eV, but with an ε₂ of 11 that is too damped to count as a plasmon. The lowest zero that is sharp, or has little loss, is the plasmon at 17.13 eV.", "For light polarised along c, the ε₂ of the transitions between bands is already over 1 at 0.3 eV, the lowest energy that is looked at, so no onset is given. A clear window, in which it stays under 1 just above the plasmon, is looked for only where the plasmon lies under 5 eV.", "At 633 nm, by axis, ε is 3.7 + 18i across c and −1.1 + 11i along c. Depending on the polarisation, it reflects 49% across c and 46% along c, a contrast of 3 points.", "The absorption of a small sphere of it in water has no strong, clear peak between 0.5 and 5 eV, but rises to 55 μm² per μm³ by 5 eV. The sphere's plasmon needs ε₁ near −3.5 and a small ε₂.", "From 5.67 eV to 6.30 eV, ε₁ is negative for one polarisation and positive for another, and that is the widest of several such stretches. But to count as hyperbolic it has to be larger in size than ε₂ in both, and no such range is 0.05 eV wide. Within that stretch it comes nearest at 6.12 eV, where ε is 2.0 + 6.0i across c and −0.77 + 6.2i along c."]}, "run_times": {"this_property": ["r²SCAN single point with independent-particle optics (20 atoms, 256 k-points, 131 empty bands): 50 min on 4 vCPUs (AMD EPYC)."]}}